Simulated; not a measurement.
{"formula": "TiMnPt6", "space_group": "P6_3/mmc", "property": "magnetic ground state among collinear orders", "method": {"name": "r²SCAN", "program": "dft", "known_error": "On metals of V to Ni other than oxides and halides in our tests, it told rightly whether a magnet has a net moment or is an antiferromagnet in 82 of 96, made strong magnets' net moments 14% too large on average, and gave moments to 13 of 22 that have no magnetic order. Its competing phases and elements may have used any of our builds. Put on one zero, their energies agreed within 0.13 meV per atom in nine of ten, but about one magnetic run in fifty ended in another state."}, "notes": ["The moments are spins alone, and a site's is that within a sphere whose radius is about 0.4 of its atom's shortest bond.", "A label such as Pt1 counts that element's sites, in the structure's order.", "The values with spin–orbit coupling rest on a further run, with no atom moved and the spins started along c. All the others leave it out.", "Plain r²SCAN's moments in the antiferromagnetic metals that we tested were about right where the measured ones are large, but 1 to 2 μB too high where those are about 2 μB or less. Plain r²SCAN also gives moments, small or large, to many metals that have no magnetic order."], "caution": "Some of these results are doubtful; see the notes after them.", "values": {"magnetic_order": "antiferromagnetic", "kind_of_order_is_decided_in_this_method": true, "net_moment_μB_per_formula_unit": 0.0, "site_moments_μB": {"Mn": [4.16, -4.16], "Pt1": [0.05, -0.05, 0.0], "Pt2": 0.0}, "with_spin_orbit": {"sizes_of_spin_moments_μB": {"Mn": 4.15}}, "without_it_on_the_same_k_points": {"sizes_of_spin_moments_μB": {"Mn": 4.16}}, "list_of_orders": [{"order": "the ground state's order (spins opposed in 2/3 of the Mn–Mn pairs at 5.54 Å)", "energy_meV_per_magnetic_atom": -24}, {"order": "spins opposed in 7/12 of the Mn–Mn pairs at 5.54 Å", "energy_meV_per_magnetic_atom": -13.9}, {"order": "spins opposed in half of the Mn–Mn pairs at 5.54 Å", "energy_meV_per_magnetic_atom": -2.1}, {"order": "parallel spins", "energy_meV_per_magnetic_atom": 0}]}, "structure": {"cell": {"a": 5.53, "c": 9.077}, "sites": [["Ti", "2a", 0, 0, 0], ["Mn", "2c", "1/3", "2/3", 0.25], ["Pt", "6g", 0.5, 0, 0], ["Pt", "6h", 0.8322, 0.6644, 0.25]], "relaxed_in": "r²SCAN", "starting_structure": "a calculated one, made by putting other elements into a structure from the Materials Project or the Crystallography Open Database and relaxing it with the learned potential PET-OMat"}, "ground_state": {"method": "r²SCAN", "program": "dft", "energy_above_hull_meV_per_atom": 43}, "notes_on_the_results": {"notes": ["By their coarse meshes of k-points, the list's energies can be several meV off.", "The crystal lies 43 meV per atom above another structure of this formula, one from Alexandria in space group P4/mmm.", "Spins are opposed in 2/3 of the Mn–Mn pairs at 5.53 Å and in 2/3 at 5.55 Å. The spins form alternating (110) layers, 2.8 Å apart.", "This is the lowest state found from six collinear starts. The list's distances and energies, per Mn, are from rougher runs with fewer k-points, on the structure relaxed from parallel spins. With the two compared states relaxed and with the full k-points, this state lies 30 meV per Mn below parallel spins. The list leaves out further states, from +30 up."]}}